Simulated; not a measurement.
{"formula": "Y6PdAs2Se3", "space_group": "C2/m", "property": "Bader charges", "method": {"name": "r²SCAN, with Bader's analysis of the density", "program": "our DFT code", "known_error": "In our tests on over 100 crystals, our DFT code's and VASP's mean charges of an element differed by 0.01 e in the median, and by about 0.3 e at most, in perchlorates, where our DFT code's match a calculation with all the electrons."}, "notes": ["A Bader charge is not an oxidation state: in a salt it's usually smaller, and in an alloy it also counts how the atoms share the space.", "Our own script averages the atoms' charges, and gives any maximum of the density on a bond between two like atoms of a non-metal or metalloid to those atoms.", "Electrons between the atoms, as in an electride, count as an atom's unless the density has a maximum there."], "values": {"mean_charges_e": {"Y": 1.76, "Pd": -2.04, "As": -1.96, "Se": -1.54}, "mean_basin_volumes_Å3": {"Y": 15.9, "Pd": 33.5, "As": 33.0, "Se": 32.5}}, "structure": {"cell": {"a": 17.972, "b": 4.066, "c": 8.241, "beta": 103.83}, "sites": [["Y", "4i", 0.1651, 0, 0.0885], ["Y", "4i", 0.1698, 0, 0.5757], ["Y", "4i", 0.4987, 0, 0.76], ["Pd", "2a", 0, 0, 0], ["As", "4i", 0.3337, 0, 0.6671], ["Se", "2c", 0, 0, 0.5], ["Se", "4i", 0.331, 0, 0.1685]], "relaxed_in": "r²SCAN", "starting_structure": "a calculated one from the Alexandria database"}, "ground_state": {"method": "r²SCAN", "program": "our DFT code", "energy_above_hull_meV_per_atom": 39, "magnetic_order": "none"}, "run_times": {"this_property": ["Our DFT code, r²SCAN single point with Bader charges (12 atoms, 288 k-points): 21 s on 16 vCPUs (AMD EPYC)."]}}